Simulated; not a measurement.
{"material": "Ag(001) on TiSi(110) (FeB structure)", "family": "metal films on silicides and a germanide", "design": {"metal": "Ag(001)", "substrate": "TiSi(110)"}, "interface": "Ag(001) on TiSi(110) (FeB structure)", "metal_structure": "fcc", "model": "A clean film on a clean face, at 0 K. It is strained to a common cell with at least six of its atoms to a layer, and never to a smaller one or a multiple of that, even where the two lattices match, so it usually meets the face at many different sites. The work of adhesion is the work to part them, or twice the metal's surface energy if that is less. The contact angle follows from it by the Young–Dupré equation.", "method": "r²SCAN+rVV10 with PAW at 450 eV, in the DFT code. The learned potential PET-MAD searched for the face's reconstruction and the film's placing, and DFT relaxed the lowest that it found, with the ceramic's lower half held and the film's outer layers rigid. There is no dipole correction. Each material's crystal and surface energy, and an insulator's band edges, were calculated once beforehand, and aren't among this design's timed runs.", "check_against_measurements": {"summary": "No measurement of wetting was found for these crystals, so the values are unchecked. On insulating oxides and halides, the same method's changes were 0.73 J/m² off, against 0.84 for predicting none.", "properties": {}}, "work_of_adhesion_J_per_m2": 2.0, "work_to_part_J_per_m2": 2.0, "work_to_part_before_sides_relax_J_per_m2": 2.27, "work_to_part_by_PET_MAD_J_per_m2": 1.71, "given_back_as_sides_relax_J_per_m2": {"film": 0.2, "ceramic": 0.07}, "contact_angle_degrees": 57, "metal_surface_energy_J_per_m2": 1.29, "ceramic_surface_energy_mean_of_both_faces_J_per_m2": 2.13, "first_layer_above_highest_ceramic_atom_angstrom": 1.84, "first_layer_to_nearest_ceramic_atom": {"Ag–Ti": {"least_angstrom": 2.65, "mean_angstrom": 2.91, "film_atoms": 9, "film_atoms_near_the_least": 7, "near_means_within_angstrom": 0.35}, "Ag–Si": {"least_angstrom": 2.45, "mean_angstrom": 2.68, "film_atoms": 9, "film_atoms_near_the_least": 6, "near_means_within_angstrom": 0.35}}, "in_the_top_angstrom_of_a_cell_of_the_bare_face": "2 Ti and 2 Si", "area_angstrom2": 74.1, "film_principal_strains": [0.0425, -0.0492], "angle_as_laid_between_film_shortest_in_plane_bond_and_face_shortest_repeat_degrees": 36.7, "k_mesh": [3, 3, 1], "crystals": ["TiSi is indexed in Pnma, with a = 6.490 Å, b = 3.627 Å, c = 4.982 Å, as DFT relaxed it. It started from the Materials Project's entry mp-7092, which PET-MAD relaxed first."], "structure_relaxed_by_PET_MAD": {"cell_angstrom": [[-7.435, 4.982, 0.0], [-7.435, -4.982, 0.0], [0.0, 0.0, 27.717]], "elements": ["Ti", "Ti", "Si", "Si", "Si", "Si", "Ti", "Ti", "Ti", "Ti", "Si", "Si", "Si", "Si", "Ti", "Ti", "Ti", "Ti", "Si", "Si", "Si", "Si", "Ti", "Ti", "Ti", "Ti", "Si", "Si", "Si", "Si", "Ti", "Ti", "Ti", "Ti", "Si", "Si", "Si", "Si", "Ti", "Ti", "Ti", "Ti", "Si", "Si", "Si", "Si", "Ti", "Ti", "Ag", "Ag", "Ag", "Ag", "Ag", "Ag", "Ag", "Ag", "Ag", "Ag", "Ag", "Ag", "Ag", "Ag", "Ag", "Ag", "Ag", "Ag", "Ag", "Ag", "Ag", "Ag", "Ag", "Ag", "Ag", "Ag", "Ag", "Ag", "Ag", "Ag", "Ag", "Ag", "Ag", "Ag", "Ag", "Ag"], "positions_angstrom": [[-4.183, 0.537, 5.5], [-11.619, 0.537, 5.5], [-10.778, -1.948, 5.557], [-3.343, -1.948, 5.557], [-6.635, 0.743, 5.789], [-6.635, -4.239, 5.789], [-5.826, 3.125, 6.436], [-5.826, -1.857, 6.436], [-8.749, -3.104, 6.877], [-8.749, 1.878, 6.877], [-8.023, -0.672, 7.066], [-8.023, 4.31, 7.066], [-3.753, 1.825, 7.554], [-11.188, 1.825, 7.554], [-10.446, -0.61, 7.901], [-3.01, -0.61, 7.901], [-5.887, 0.645, 8.375], [-13.323, 0.645, 8.375], [-5.128, 3.234, 8.849], [-5.128, -1.748, 8.849], [-8.335, -4.26, 9.093], [-8.335, 0.722, 9.093], [-7.588, -1.851, 9.51], [-7.588, 3.131, 9.51], [-3.006, 1.868, 10.033], [-10.442, 1.862, 10.028], [-9.714, -0.682, 10.406], [-2.286, -0.677, 10.384], [-5.46, 1.748, 10.669], [-5.462, -3.238, 10.672], [-12.135, -0.643, 11.167], [-4.706, -0.639, 11.145], [-7.595, -4.357, 11.564], [-7.592, 0.626, 11.551], [-6.854, 3.178, 11.931], [-6.853, -1.814, 11.948], [-2.565, 0.714, 12.421], [-9.989, 0.7, 12.435], [-9.289, -1.83, 12.649], [-9.301, 3.148, 12.577], [-4.82, 1.834, 13.135], [-4.784, -3.143, 13.13], [-11.37, -0.748, 13.752], [-3.928, -0.745, 13.697], [-7.406, 1.898, 13.871], [-7.416, -3.113, 13.947], [-13.868, -0.547, 14.003], [-6.442, -0.579, 14.017], [-13.427, 2.25, 16.003], [-16.109, 3.918, 15.811], [-17.509, 1.59, 15.266], [-19.316, -0.367, 16.115], [-18.501, 5.58, 15.922], [-19.899, 3.094, 15.974], [-21.852, 1.162, 16.186], [-15.283, 0.106, 16.173], [-24.304, 2.889, 15.57], [-11.44, 2.526, 18.044], [-13.96, 4.176, 18.086], [-15.643, 2.039, 18.096], [-17.291, -0.199, 18.076], [-16.504, 5.887, 18.026], [-18.029, 3.605, 18.042], [-19.744, 1.444, 18.191], [-20.51, 5.244, 18.034], [-22.261, 3.124, 18.102], [-13.551, 2.268, 20.18], [-16.03, 3.928, 20.18], [-17.682, 1.714, 20.18], [-19.334, -0.5, 20.18], [-18.508, 5.589, 20.18], [-20.16, 3.375, 20.18], [-21.813, 1.161, 20.18], [-15.204, 0.054, 20.18], [-24.291, 2.821, 20.18], [-11.486, 2.544, 22.218], [-13.964, 4.205, 22.218], [-15.617, 1.991, 22.218], [-17.269, -0.223, 22.218], [-16.443, 5.866, 22.218], [-18.095, 3.652, 22.218], [-19.747, 1.437, 22.218], [-20.574, 5.312, 22.218], [-22.226, 3.098, 22.218]]}, "structure_relaxed_by_DFT": {"cell_angstrom": [[-7.435, 4.982, 0.0], [-7.435, -4.982, 0.0], [0.0, 0.0, 27.717]], "elements": ["Ti", "Ti", "Si", "Si", "Si", "Si", "Ti", "Ti", "Ti", "Ti", "Si", "Si", "Si", "Si", "Ti", "Ti", "Ti", "Ti", "Si", "Si", "Si", "Si", "Ti", "Ti", "Ti", "Ti", "Si", "Si", "Si", "Si", "Ti", "Ti", "Ti", "Ti", "Si", "Si", "Si", "Si", "Ti", "Ti", "Ti", "Ti", "Si", "Si", "Si", "Si", "Ti", "Ti", "Ag", "Ag", "Ag", "Ag", "Ag", "Ag", "Ag", "Ag", "Ag", "Ag", "Ag", "Ag", "Ag", "Ag", "Ag", "Ag", "Ag", "Ag", "Ag", "Ag", "Ag", "Ag", "Ag", "Ag", "Ag", "Ag", "Ag", "Ag", "Ag", "Ag", "Ag", "Ag", "Ag", "Ag", "Ag", "Ag"], "positions_angstrom": [[-4.183, 0.537, 5.5], [-11.619, 0.537, 5.5], [-10.778, -1.948, 5.557], [-3.343, -1.948, 5.557], [-6.635, 0.743, 5.789], [-6.635, -4.239, 5.789], [-5.826, 3.125, 6.436], [-5.826, -1.857, 6.436], [-8.749, -3.104, 6.877], [-8.749, 1.878, 6.877], [-8.023, -0.672, 7.066], [-8.023, 4.31, 7.066], [-3.753, 1.825, 7.554], [-11.188, 1.825, 7.554], [-10.446, -0.61, 7.901], [-3.01, -0.61, 7.901], [-5.887, 0.645, 8.375], [-13.323, 0.645, 8.375], [-5.128, 3.234, 8.849], [-5.128, -1.748, 8.849], [-8.335, -4.26, 9.093], [-8.335, 0.722, 9.093], [-7.588, -1.851, 9.51], [-7.588, 3.131, 9.51], [-3.018, 1.863, 10.017], [-10.453, 1.857, 10.014], [-9.718, -0.681, 10.412], [-2.296, -0.675, 10.38], [-5.48, 1.746, 10.668], [-5.486, -3.239, 10.668], [-12.157, -0.651, 11.154], [-4.736, -0.653, 11.143], [-7.618, -4.376, 11.57], [-7.612, 0.602, 11.557], [-6.868, 3.157, 11.928], [-6.881, -1.843, 11.948], [-2.598, 0.701, 12.401], [-10.019, 0.692, 12.432], [-9.318, -1.843, 12.63], [-9.317, 3.133, 12.547], [-4.856, 1.818, 13.146], [-4.828, -3.165, 13.13], [-11.391, -0.77, 13.725], [-3.927, -0.789, 13.681], [-7.471, 1.87, 13.838], [-7.462, -3.139, 13.949], [-13.9, -0.579, 13.996], [-6.447, -0.59, 14.001], [-13.366, 2.256, 15.934], [-16.066, 3.869, 15.816], [-17.492, 1.567, 15.164], [-19.3, -0.336, 16.067], [-18.444, 5.601, 15.841], [-19.841, 3.097, 15.923], [-21.827, 1.173, 16.128], [-15.261, 0.156, 16.152], [-24.276, 2.942, 15.515], [-11.414, 2.528, 17.962], [-13.948, 4.175, 18.004], [-15.642, 2.047, 18.061], [-17.28, -0.196, 18.009], [-16.485, 5.891, 17.946], [-18.017, 3.619, 17.991], [-19.732, 1.45, 18.118], [-20.477, 5.248, 17.956], [-22.246, 3.139, 18.032], [-13.544, 2.27, 20.084], [-16.022, 3.93, 20.084], [-17.675, 1.716, 20.084], [-19.327, -0.498, 20.084], [-18.501, 5.591, 20.084], [-20.153, 3.377, 20.084], [-21.806, 1.163, 20.084], [-15.196, 0.056, 20.084], [-24.284, 2.823, 20.084], [-11.479, 2.546, 22.121], [-13.957, 4.207, 22.121], [-15.609, 1.993, 22.121], [-17.262, -0.221, 22.121], [-16.436, 5.868, 22.121], [-18.088, 3.654, 22.121], [-19.74, 1.439, 22.121], [-20.566, 5.314, 22.121], [-22.218, 3.1, 22.121]]}, "run_times": ["search of a film's placings with PET-MAD (84 atoms): 56 s on 16 vCPUs (AMD EPYC).", "r²SCAN+rVV10 relaxation of a slab, 5 runs (36 to 84 atoms): 46 to 692 s each on 16 vCPUs (AMD EPYC, Intel Xeon)."]}